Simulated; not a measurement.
{"material": "amorphous Fe₈₀B₁₅Cr₅", "nominal_atomic_percent": {"B": 15.0, "Cr": 5.0, "Fe": 80.0}, "how_its_cells_were_made": "The learned potential PET-OMat-S 1.0 cooled 4 melts of about 100 atoms (starting temperature 2500 to 2700 K) at 69 to 74 K/ps, with its pressure corrected to DFT's, to 45% of their starting temperature, and then to 300 K in a few ps. VASP, in r²SCAN at one k-point, with collinear spin from a ferromagnetic start, then relaxed each glass's atoms and volume at 0 K. So fast a quench leaves more disorder than a real glass has, and the composition may really crystallise or unmix.", "cell": "Number 3 of 4. One cell's values scatter about the glass's.", "atoms_in_the_cell": {"B": 16, "Cr": 5, "Fe": 82}, "structure": {"method": "A learned potential's quench, relaxed in r²SCAN by VASP.", "cubic_cell_side_angstrom": 10.418, "positions_angstrom": {"B": [[7.51, 3.22, 8.73], [6.56, 6.28, 6.79], [6.06, 6.1, 8.49], [7.09, 4.24, 4.08], [9.03, 8.73, 8.53], [10.03, 4.28, 4.51], [9.71, 2.55, 3.86], [0.82, 6.57, 10.33], [7.76, 10.14, 8.44], [0.83, 1.31, 1.78], [3.56, 5.73, 0.05], [4.48, 3.0, 2.83], [4.67, 8.94, 8.22], [0.79, 7.24, 4.91], [8.17, 1.29, 1.04], [3.92, 8.26, 2.79]], "Cr": [[9.12, 7.74, 5.09], [2.32, 9.03, 7.77], [1.8, 4.44, 7.24], [8.53, 8.11, 2.05], [8.22, 2.89, 5.4]], "Fe": [[0.33, 7.71, 1.5], [0.19, 7.75, 7.36], [8.46, 6.79, 7.43], [1.81, 0.55, 9.18], [10.2, 6.13, 3.33], [2.86, 2.71, 8.89], [3.72, 3.75, 0.89], [9.96, 5.04, 0.87], [7.58, 5.91, 1.3], [4.07, 0.61, 8.07], [6.54, 7.95, 0.45], [3.73, 4.79, 3.42], [2.33, 7.01, 6.18], [0.99, 1.07, 3.81], [9.17, 4.04, 7.37], [6.98, 0.78, 5.14], [4.09, 7.21, 4.55], [3.8, 5.01, 5.96], [6.07, 9.87, 6.94], [0.58, 2.36, 8.14], [2.33, 6.85, 8.79], [5.53, 3.15, 4.89], [1.9, 5.48, 1.75], [7.62, 6.38, 3.6], [2.08, 7.47, 3.3], [10.36, 5.7, 6.05], [6.59, 7.89, 5.54], [6.28, 4.32, 7.35], [5.98, 4.35, 2.41], [7.55, 2.08, 3.03], [5.34, 9.5, 4.22], [5.67, 1.96, 1.18], [4.45, 9.79, 1.61], [6.36, 1.88, 7.24], [4.66, 7.09, 7.16], [7.5, 1.39, 9.62], [8.47, 9.38, 6.61], [1.38, 2.68, 0.38], [9.47, 3.24, 9.67], [9.56, 0.59, 5.14], [9.11, 7.23, 9.99], [5.66, 4.95, 10.32], [0.17, 8.92, 3.52], [1.8, 4.74, 9.83], [1.2, 9.26, 5.58], [7.88, 9.44, 3.9], [2.64, 7.55, 0.8], [4.55, 6.4, 1.78], [4.11, 2.86, 6.93], [0.01, 10.26, 7.7], [10.16, 0.87, 10.32], [3.67, 1.19, 0.12], [6.85, 10.22, 1.83], [2.9, 1.71, 2.31], [3.83, 9.14, 6.11], [4.51, 0.94, 5.61], [7.59, 3.46, 0.66], [8.73, 1.56, 7.55], [8.1, 5.33, 5.58], [4.05, 4.88, 8.53], [6.87, 8.16, 8.48], [7.89, 5.24, 9.31], [3.0, 2.69, 4.6], [6.07, 7.88, 2.8], [0.65, 8.74, 9.75], [4.68, 7.26, 9.6], [1.73, 9.91, 1.48], [2.09, 1.04, 6.46], [2.93, 9.98, 3.88], [9.65, 2.58, 1.69], [3.37, 9.27, 9.86], [0.52, 2.83, 5.66], [5.11, 1.19, 3.33], [10.38, 5.66, 8.67], [8.72, 4.3, 2.95], [5.76, 5.63, 4.86], [8.42, 9.62, 10.39], [1.72, 5.19, 4.58], [9.46, 0.18, 2.29], [1.03, 3.52, 2.93], [5.77, 10.18, 9.69], [5.33, 2.67, 9.27]]}}, "density": {"method": "The volume that VASP's r²SCAN gave after the learned potential's quench.", "known_error": "Against 31 measured amorphous metals it was 3% high on average, and its root-mean-square error in a change was 9%.", "g_per_cm3": 7.36}}